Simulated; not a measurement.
{"formula": "SrCO3", "space_group": "Pnma", "property": "point defect", "of": {"defect": "N on O's site", "site": ["O", "4c", 0.0963, 0.25, 0.5894]}, "method": {"name": "r²SCAN supercell at one k-point, searched from several starting structures in PBEsol, corrected for its size, and set against HSE06's band edges", "program": "VASP 6.6.1, with our DFT code for the band edges and the permittivity, and pydefect 0.10.1 for the correction", "known_error": "Twenty-four acceptors' levels were 0.26 eV from measured ones on average, and mostly too deep; formation energies were 0.5 eV off for Schottky and Frenkel pairs, nearly all in halides, and a like calculation of neutral oxygen vacancies was 0.8 eV off."}, "notes": ["The remaining notes are on the crystal's structure and ground state.", "The gap in r²SCAN is typically 20 to 30% too narrow, by our tests."], "caution": "Some of these results are doubtful; see the notes after them.", "values": {"host_band_gap_eV": 6.44, "stable_charges": [0, -1], "further_charges_may_be_stable": true, "transition_levels": [{"charges": "0/-1", "above_valence_band_eV": 3.1, "below_conduction_band_eV": 3.34}], "formation_energy_with_fermi_level_at_valence_band_top_eV": {"0": 2.27, "-1": 5.37}, "formation_energy_with_fermi_level_in_mid_gap_eV": 2.15, "growth_for_these_energies": {"favours_the_defect": "most", "chemical_potentials_from_elements_at_0_K_eV": {"N": -1.03, "O": -3.18}, "in_equilibrium_with": ["elemental C", "N₂ gas at 1000 K and 1 bar", "solid SrO from the Materials Project"]}, "unpaired_electrons": {"0": 1, "-1": 0}, "capture_of_a_carrier": {"charge_before": 0, "captures": "electron", "zero_phonon_line_eV": 3.34, "relaxation_energy_eV": 1.29, "mean_phonon_energy_meV": 92, "huang_rhys_factor": 14.0, "classical_barrier_to_nonradiative_capture_eV": 0.81, "emission_peak_if_radiative_eV": 2.05, "emission_width_at_300_K_eV": 0.84}}, "structure": {"cell": {"a": 5.987, "b": 5.114, "c": 8.434}, "sites": [["Sr", "4c", 0.2434, 0.25, 0.0837], ["C", "4c", 0.087, 0.25, 0.7416], ["O", "4c", 0.0963, 0.25, 0.5894], ["O", "8d", 0.0876, 0.0321, 0.8183]], "relaxed_in": "r²SCAN", "starting_structure": "a measured one from the Crystallography Open Database"}, "ground_state": {"method": "r²SCAN", "program": "our DFT code", "energy_above_hull_meV_per_atom": 0, "magnetic_order": "none"}, "notes_on_the_results": {"notes": ["Charges from +1 to −1 were calculated, in a supercell of 80 atoms whose images lie 10.3 Å apart. There, at one mean-value k-point, away from Γ, VASP relaxed ten defect structures with PBEsol, and then, with r²SCAN, the best at each charge that the defect held. A relaxation stops, often at its first step in the second functional, once it is predicted to gain under 4 meV more in the first or 8 meV in the second, and that gain is counted. One that runs out of steps may have up to 50 meV left. The size correction (after Kumagai and Oba) uses a static permittivity of 6.3 to 7.9 by axis. Of two sites it is on the one that is lowest at a charge of −1, by 0.00 eV in PBEsol. Its other charges were started only there, and on another site its levels may differ.", "Aligned by the mean electrostatic potential, HSE06's valence-band top lies 0.89 eV below r²SCAN's, and its conduction-band bottom 0.46 eV above r²SCAN's, whose gap is 5.09 eV with the supercell's settings. Unless it is said below, a deep level stays put while those edges move, so its depth changes by that edge's shift.", "At a charge of −1, it has 1 C at 1.29 Å, where O had 1 C at 1.29 Å. At a charge of 0, with one unpaired electron and 73% of the atoms' spin on one N, it has 1 C at 1.31 Å, where O had 1 C at 1.29 Å. At a charge of +1, it has 1 C at 1.30 Å, where O had 1 C at 1.29 Å.", "At a charge of 0 the defect can capture an electron from the conduction-band bottom, which frees 3.34 eV. The atoms then move, by 3.1 amu^½ Å in mass-weighted distance, and give 1.29 eV to phonons, so the emission peaks at 2.05 eV. Of that relaxation, 0.47 eV is the correction for the cell's size, mostly for the ions' polarisation beyond it. The motion and its forces are only those within the cell. By the forces that set off that motion, the phonons' mean energy is 92 meV, and so the Huang–Rhys factor is 14. That makes the band 0.81 eV wide at half its height in the cold, and 0.84 eV at 300 K. The two states' parabolas cross 0.81 eV up, which is the classical barrier to capture without light. Any error in HSE06's gap passes into these energies. Stiff modes rule the phonons' mean energy, so the Huang–Rhys factor is a lower bound. The electron is taken from its band's edge, though by this method it first traps itself in this crystal, by 1.21 eV, which would lower the zero-phonon line by as much. In our tests in GaN, this method's emission peaks were 0.15 to 0.9 eV too low.", "At a charge of +1, but for the move of the valence-band top to HSE06's, holes are bound hardly more deeply than in the perfect crystal, if at all, and may lie on the host. So that charge isn't counted. Whether a charge more positive than 0 is stable isn't known, since that turns on an energy that this method can't give.", "These numbers aren't settled, and are only for information. With the Fermi level at the valence-band top, the formation energy came out at 1.93 eV at a charge of +1. Counted from the valence-band top, the runs put the level (+1/0) at 0.34 eV.", "N₂ and O₂ are taken as no richer than at 1000 K and 1 bar, and all else is at 0 K. With the Fermi level less than 1.07 eV below the conduction-band bottom its energy is below zero, so it would form until it had pushed the Fermi level back.", "Only the nearest neighbours are listed, so longer bonds may be left out. HSE06 often makes so wide a gap too narrow, by a few tenths of an eV or, in the widest, by over 2 eV, so levels may lie further from one edge or both than is given, and one just inside the true gap may be missed. The edges' error also passes into the formation energies of charged states, and of those with a shallow or localised carrier."]}, "run_times": {"this_property": ["Our DFT code, r²SCAN single point (20 atoms, 36 k-points): 4 s on 4 vCPUs (AMD EPYC).", "Our DFT code, HSE06 single point with band energies (20 atoms, 24 k-points, bands at 1 k-point): 35 s on 16 vCPUs (Intel Xeon).", "Our DFT code, r²SCAN single point with band energies (20 atoms, 90 k-points, bands at 4 k-points): 10 s on 4 vCPUs (AMD EPYC).", "Our DFT code, r²SCAN DFPT Γ-point phonons, permittivity and Born charges with their ground state (20 atoms, 36 k-points, further k-points of its own for the field's response): 32 s on 16 vCPUs (AMD EPYC).", "pydefect, finite-size charge corrections, 11 runs: 2 to 3 s each on 4 vCPUs, summing to 24 s.", "Its runs, timed or not, include those on the perfect crystal, and any on an element, but not those behind its hull of competing phases."]}}